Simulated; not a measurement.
{"formula": "Ni2CoSe4", "space_group": "C2/m", "property": "Bader charges", "method": {"name": "r²SCAN, with Bader's analysis of the density", "program": "our DFT code", "known_error": "In our tests on over 100 crystals, our DFT code's and VASP's mean charges of an element differed by 0.01 e in the median, and by about 0.3 e at most, in perchlorates, where our DFT code's match a calculation with all the electrons."}, "notes": ["Sites are numbered by element in the order of the structure's list, and are given only where an element's atoms differ by 0.05 e or more.", "A Bader charge is not an oxidation state: in a salt it's usually smaller, and in an alloy it also counts how the atoms share the space.", "Our own script averages the atoms' charges, and gives any maximum of the density on a bond between two like atoms of a non-metal or metalloid to those atoms.", "Electrons between the atoms, as in an electride, count as an atom's unless the density has a maximum there.", "The remaining notes are on the crystal's structure and ground state.", "Without a U, r²SCAN can turn an insulating sulfide or selenide with moments into a metal, as r²SCAN did GaV₄S₈ in our tests, though most such metals had no gap in HSE06 either.", "r²SCAN can give a metal moments that are too large, or that the real one lacks, and can choose the wrong order."], "caution": "The crystal's structure or ground state is in some doubt; see the notes after the results.", "values": {"mean_charges_e": {"Ni": 0.55, "Co": 0.58, "Se": -0.42}, "charges_of_unlike_sites_e": {"Se1": -0.37, "Se2": -0.47}, "mean_basin_volumes_Å3": {"Ni": 10.7, "Co": 10.5, "Se": 21.2}}, "structure": {"cell": {"a": 11.957, "b": 3.628, "c": 6.164, "beta": 119.15}, "sites": [["Ni", "4i", 0.2649, 0, 0.285], ["Co", "2a", 0, 0, 0], ["Se", "4i", 0.117, 0, 0.4489], ["Se", "4i", 0.3681, 0, 0.0246]], "relaxed_in": "r²SCAN", "starting_structure": "a calculated one from the Materials Cloud three-dimensional crystals database, as copied in the data set Massive Atomic Diversity"}, "ground_state": {"method": "r²SCAN", "program": "our DFT code", "energy_above_hull_meV_per_atom": 69, "magnetic_order": "antiferromagnetic"}, "notes_on_the_results": {"notes": ["The remaining notes are on the crystal's structure and ground state.", "The crystal lies 69 meV per atom above another structure of this formula, one built by analogy with a form of Ni₂CoS₄, in space group Imma.", "In its magnetic order, a distortion strains the crystal by up to 0.4%, which is averaged out in the structure that is given."]}, "run_times": {"this_property": ["Our DFT code, r²SCAN single point with Bader charges (14 atoms, 384 k-points, spin-polarised): 2.0 min on 16 vCPUs (AMD EPYC)."]}}